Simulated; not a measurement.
{"formula": "Na3Ce2InS6", "space_group": "C2/m", "property": "orbital make-up of the electronic states", "method": {"name": "r²SCAN, with Löwdin's projections of the states", "program": "our DFT code", "known_error": "In our tests on 61 crystals, our DFT code and VASP agreed within 0.05 eV on a centre and 1 point on a share nine times in ten, but another choice of orbitals often changes a share by 10 to 60% of itself, and typically moves a centre by 0.1 eV, or by 0.3 for an early metal's d and 0.7 for a metal's p."}, "notes": ["Our DFT code projects the states on free atoms' orbitals, made orthogonal by Löwdin's method, and our own script averages over energy, so counts and shares are approximate.", "A shell's centre is the mean energy of the middle 80% of its filled states, over all its element's atoms, and its marks are the means around their 10% and 90% points. Its count includes its share of the bonds, so a formally empty shell has one too.", "Energies are from the valence-band top, and states are counted down to −12 eV, or −17 for Ce 5d, In 5s, In 5p and S 3p. A shell may have gaps between its marks, so its centre is a mean and needn't be a level. Weight in a distant band can pull a mark far out, and the centre too.", "The shares of the highest filled and the lowest empty state are means over any states that are degenerate with them. Those within 0.3 eV can differ, since a flatter band nearby can outweigh that state.", "The rest of the states lies in shells that aren't named, such as most elements' outer s, or in no orbital, as between the atoms. Most metals' empty p shells aren't projected on, so their neighbours' counts and shares take in part of that weight.", "The d shell of Ce is wide enough to take in part of the neighbours' states, so its weight in the filled states can be too high.", "These states are calculated without spin–orbit coupling, which would split Ce 4f and In 5p.", "The remaining notes are on the crystal's structure and ground state.", "r²SCAN leaves the 4f electron of trivalent Ce at the Fermi level, which can make an insulator a metal. A partly filled 4f shell has several states in r²SCAN, and a calculation can end in one that is up to 0.1 eV per atom above the lowest.", "Beside the open 4f shell of trivalent Ce, Eu or Yb, the gap in r²SCAN usually opens at the 4f levels, and was 4 to 8 times too narrow in our tests on five oxides.", "r²SCAN can choose the wrong magnetic order, or give one to a crystal that really has none."], "caution": "The crystal's structure or ground state is in some doubt; see the notes after the results.", "values": {"filled_shells": {"Ce 5d": {"electrons_per_atom": 1.7, "centre_eV": null, "lower_mark_eV": null, "upper_mark_eV": -2.7}, "Ce 4f": {"electrons_per_atom": 1.2, "centre_eV": -0.28, "lower_mark_eV": -2.5, "upper_mark_eV": 0.0}, "In 5s": {"electrons_per_atom": 0.9, "centre_eV": -7.1, "lower_mark_eV": -13.3, "upper_mark_eV": -6.1}, "In 5p": {"electrons_per_atom": 1.5, "centre_eV": null, "lower_mark_eV": null, "upper_mark_eV": -3.6}, "S 3p": {"electrons_per_atom": 4.8, "centre_eV": -3.15, "lower_mark_eV": -4.6, "upper_mark_eV": -2.3}}, "shares_within_0.3_eV_of_the_valence_band_top_percent": {"Ce 4f": 99}, "shares_within_0.3_eV_of_the_conduction_band_bottom_percent": {"Ce 5d": 38, "In 5s": 32, "S 3p": 16, "Ce 4f": 5, "the rest": 8}, "shares_of_the_highest_filled_state_percent": {"Ce 4f": 100}, "shares_of_the_lowest_empty_state_percent": {"Ce 5d": 46, "In 5s": 32, "S 3p": 14, "Ce 4f": 1, "the rest": 8}}, "structure": {"cell": {"a": 7.004, "b": 12.147, "c": 7.075, "beta": 109.26}, "sites": [["Na", "2a", 0, 0, 0], ["Na", "4g", 0, 0.3359, 0], ["Ce", "4h", 0, 0.1671, 0.5], ["In", "2d", 0, 0.5, 0.5], ["S", "4i", 0.2614, 0, 0.7287], ["S", "8j", 0.2359, 0.342, 0.7334]], "relaxed_in": "r²SCAN", "starting_structure": "a calculated one from the Alexandria database"}, "ground_state": {"method": "r²SCAN", "program": "our DFT code", "energy_above_hull_meV_per_atom": 36, "magnetic_order": "antiferromagnetic", "kind_of_order_is_decided_in_this_method": false}, "notes_on_the_results": {"notes": ["Part of Ce 5d lies far down, among the s bands, which pull its lower mark down to −12.9 eV, and can pull its centre too, which comes out at −4.69 eV, so neither is given as a value.", "Part of In 5p lies far down, among the s bands, which pull its lower mark down to −13.0 eV, and can pull its centre too, which comes out at −6.82 eV, so neither is given as a value.", "The remaining notes are on the crystal's structure and ground state.", "The magnetic order is undecided, since the states that were compared may fill their orbitals differently."]}, "run_times": {"this_property": ["Our DFT code, r²SCAN single point with density of states (12 atoms, 5×5×5 k-mesh, 900-point k-mesh for the density of states, spin-polarised): 82 s on 16 vCPUs (AMD EPYC)."]}}